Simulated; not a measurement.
{"formula": "Sr2Si5N8", "space_group": "Pmn2_1", "property": "relaxed structure and ground state", "method": {"name": "r²SCAN0", "program": "dft", "in_general": "The crystal is relaxed with density functional theory in a plane-wave PAW code, using r²SCAN0, a hybrid of r²SCAN with a quarter of exact exchange, with spin. DFT starts from a learned potential's guess (PET-MAD or PET-OMat) where that lies near the starting structure, and from the starting structure too where the guess goes far. A few collinear magnetic orders are tried wherever a moment survives, and the relaxation keeps the starting symmetry unless such an order lowers it. All this is at 0 K, for perfectly ordered crystals, without zero-point energy, spin–orbit coupling, a Hubbard U or long-range dispersion forces. Here r²SCAN relaxes each crystal first and searches its magnetic orders. r²SCAN0 then relaxes it again on a coarser k-mesh, and its energy is corrected to the usual mesh by the change that r²SCAN shows between the two. In HSE06, where we tested it, that leaves an error of about 2 meV per atom in an insulator, and up to 20 in a metal. Where both functionals give a crystal no moments and a gap of over 0.15 eV, and r²SCAN shows that the coarser mesh displaces its structure, that is corrected in the same way."}, "structure": {"cell": {"a": 5.679, "b": 6.805, "c": 9.284}, "sites": [["Sr", "2a", 0, 0.117, 0], ["Sr", "2a", 0, 0.1281, 0.3684], ["Si", "2a", 0, 0.5799, 0.907], ["Si", "2a", 0, 0.598, 0.4663], ["Si", "2a", 0, 0.9453, 0.6907], ["Si", "4b", 0.2482, 0.6671, 0.1853], ["N", "2a", 0, 0.414, 0.5951], ["N", "2a", 0, 0.575, 0.0964], ["N", "2a", 0, 0.8088, 0.846], ["N", "2a", 0, 0.8248, 0.5302], ["N", "4b", 0.2468, 0.0876, 0.6964], ["N", "4b", 0.2494, 0.5559, 0.3572]], "relaxed_in": "r²SCAN0", "starting_structure": "a calculated one from the Materials Project", "before_relaxation": {"space_group": "Pmn2_1", "cell": {"a": 5.708, "b": 6.839, "c": 9.331}, "sites": [["Sr", "2a", 0, 0.1175, 0], ["Sr", "2a", 0, 0.1288, 0.3683], ["Si", "2a", 0, 0.5801, 0.907], ["Si", "2a", 0, 0.5981, 0.4662], ["Si", "2a", 0, 0.9453, 0.6907], ["Si", "4b", 0.2483, 0.6672, 0.1852], ["N", "2a", 0, 0.4141, 0.5949], ["N", "2a", 0, 0.5747, 0.0964], ["N", "2a", 0, 0.8091, 0.8459], ["N", "2a", 0, 0.8251, 0.5301], ["N", "4b", 0.247, 0.0873, 0.6963], ["N", "4b", 0.2494, 0.5559, 0.3571]]}}, "values": {"volume_Å3_per_atom": 11.96, "density_g_per_cm3": 3.96, "formation_energy_eV_per_atom": -1.434, "band_gap_eV": 5.53, "least_direct_gap_eV": 5.58, "magnetic_order": "none"}, "notes_on_the_results": {"notes": ["Relaxed Sr₂Si₅N₈: space group Pmn2_1, 30 atoms in the primitive cell, 11.96 Å³ per atom, 3.96 g/cm³", "Neighbours: Sr1 has 10 N at 2.54 to 3.24 Å and 1 Si at 3.10 Å [1 more N at 3.80 Å]. Sr2 has 8 N (6 at 2.55 to 2.88 and 2 at 3.24 Å) and 4 Si (1 at 3.24 and 3 at 3.32 Å) [2 more N at 3.36 Å]. Si1, Si2 and Si4 have 4 N at 1.65 to 1.77 Å [SiN₄ tetrahedron, angles 105 to 115°]. Si3 has 4 N (3 at 1.70 and 1 at 1.71 Å) [SiN₄ tetrahedron, angles 106 to 118°]. N1 has 3 Si (1 at 1.73 and 2 at 1.75 Å) and 1 Sr at 2.87 Å. N2 has 3 Si (2 at 1.75 and 1 at 1.76 Å) and 1 Sr at 3.24 Å. N3 and N4 have 2 Si at 1.65 to 1.71 Å (140 to 143° apart) and 3 Sr (1 at 2.54 to 2.55 and 2 at 2.88 Å). N5 has 2 Si at 1.67 and 1.70 Å (125° apart) and 3 Sr (1 at 2.60, 1 at 2.71 and 1 at 3.15 Å). N6 has 3 Si (2 at 1.76 and 1 at 1.77 Å) and 2 Sr at 2.96 and 3.24 Å. The shortest Si–Si distance is 2.82 Å and Sr–Sr 3.42 Å.", "Formation energy: −1.434 eV per atom, from fcc Sr (space group Fm-3m, ferromagnetic in the lowest state that our search found in r²SCAN0, unlike the real metal), Si (space group Fd-3m) and N₂ molecules.", "Magnetism: no moments.", "r²SCAN had relaxed the crystal to 12.13 Å³ per atom.", "Band gap (r²SCAN0): 5.53 eV, indirect, from a point near k = (0, 0.2, 0) to Γ. At their nearest, the two edges' k-points lie 0.18 Å⁻¹ apart. The least direct gap is 5.58 eV, at Γ. On this structure r²SCAN's gap is 3.75 eV, from a point near k = (0, 0.2, 0) to the zone-boundary point k = (0, 0.5, 0), and its least direct gap is 3.77 eV. Here k is in the reciprocal axes of the conventional cell."]}, "run_times": {"this_calculation": ["r²SCAN single point, 3 runs (30 atoms): from 16 s (12 k-points) to 45 s (120 k-points) on 4 vCPUs, summing to 94 s.", "r²SCAN single point (30 atoms, 120 k-points): 13 s on 16 vCPUs (AMD EPYC).", "r²SCAN relaxation (30 atoms, 36 k-points, 5 steps): 35 s on 4 vCPUs (Intel Xeon Platinum 8375C).", "r²SCAN0 relaxation (30 atoms, 12 k-points, 6 steps): 67 s on 16 vCPUs (AMD EPYC).", "r²SCAN single point with band energies, 2 runs (30 atoms, 36 k-points): 9 s (bands at 21 k-points) and 34 s (bands at 56 k-points) on 16 vCPUs (AMD EPYC).", "r²SCAN0 single point with band energies (30 atoms, 18 k-points, bands at 3 k-points): 24 s on 16 vCPUs (AMD EPYC).", "Together these used 48 vCPU-minutes."]}}